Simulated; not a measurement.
{"series": "Cu(CH3C(O)CHC(CH2)O)(P(CH3)3)*, on the clean faces of conductors", "what_changes": "the face", "about": "These values are gathered from the members' own records, and the series may have further members that aren't given here. A pair of members is compared in the methods that have both. The methods disagree on it if two put it in opposite orders, each by more than any stated margin, and it's otherwise too close to tell if one is within that margin. Signs are counted likewise. A percentage is null where the mean size is within the margin. Agreement between methods doesn't show that they're right.", "quantities": [{"quantity": "the energy of Cu(solid) + 8 CH4(g) + 2 H2O(g) + PH3(g) → Cu(CH3C(O)CHC(CH2)O)(P(CH3)3)* + 12 H2(g), in eV", "methods_and_checks": ["Plane-wave PAW DFT. rev-vdW-DF2 made the structures and vibrations, from starts that learned potentials proposed, and r²SCAN+rVV10, optB88-vdW and RPBE are single points on those structures. optB88-vdW is close kin to rev-vdW-DF2, so their agreement shows little, and RPBE has no dispersion, so it binds large fragments too weakly. A star marks what is adsorbed. Each fragment is alone in its cell on a clean face, where a film that grows is crowded and rough. Energies are electronic, with no zero-point energy unless they say so. Against 9 binding energies of H, O and small molecules on Ru, Rh and Ir, derived from measurements, the mean absolute error was 0.33 eV (29% of the mean size) in rev-vdW-DF2, 0.49 (43%) in r²SCAN+rVV10, 0.33 (29%) in optB88-vdW and 0.29 (25%) in RPBE. In rev-vdW-DF2, all of them were too strong. RPBE's error is mostly that of NH₃ and two alkanes, which it binds too weakly or not at all. In rev-vdW-DF2, 7 differences between them of over 0.2 eV (0.61 on average) were 25% off, and 100% had the right sign. So rev-vdW-DF2 missed our pass mark (0.2 eV and 25%, with differences under 50% off and 85% right in sign). Trends between faces are barely tested. No measured case had a halogen, a precursor or a large ligand, or was on Mo or a compound. In all 26 whole reactions that were checked against tabulated enthalpies (of metal halides, carbonyls and RuO₄), all four methods put the way from the gaseous precursor to the film too far uphill, by a mean 1.6 to 1.9 eV a molecule (47% to 57% of the mean size). Their spread doesn't show this error, and how it's shared among the steps is unknown."], "members": [{"member": "Cu(111)", "rev-vdW-DF2": 5.75, "r²SCAN+rVV10": 5.98, "optB88-vdW": 5.4, "RPBE": 9.14}, {"member": "η₂-CuAl(001)", "note": "It is 0.21 eV higher in rev-vdW-DF2 in the lowest pose found with no bond past the usual limit.", "rev-vdW-DF2": 3.25, "r²SCAN+rVV10": 3.83, "optB88-vdW": 2.81, "RPBE": 6.42}, {"member": "θ-CuAl₂(101)", "note": "In DFT 1 of its 4 starts didn't stay whole, and the lowest of those became Cu(P(CH3)3)* + CH3C(O)CHC(CH2)O*, so this minimum may be a high and short-lived one, whose energy is no guide to how strongly the face binds it.", "rev-vdW-DF2": 4.4, "r²SCAN+rVV10": 5.02, "optB88-vdW": 4.07, "RPBE": 7.6}], "agreement": {"margin": 0.05, "all methods but RPBE": {"on_each_member's_sign": {"agree": 3, "disagree": 0}, "on_each_pair's_order": {"agree": 3, "disagree": 0}}, "all methods": {"on_each_member's_sign": {"agree": 3, "disagree": 0}, "on_each_pair's_order": {"agree": 3, "disagree": 0}}, "r²SCAN+rVV10 against rev-vdW-DF2": {"on_each_member's_sign": {"agree": 3, "disagree": 0}, "on_each_pair's_order": {"agree": 3, "disagree": 0}, "mean_difference": 0.477, "mean_absolute_difference_as_percent_of_the_mean_size": 10.7, "mean_absolute_difference_in_changes_between_members_as_percent_of_their_mean_size": 15.6}, "optB88-vdW against rev-vdW-DF2": {"on_each_member's_sign": {"agree": 3, "disagree": 0}, "on_each_pair's_order": {"agree": 3, "disagree": 0}, "mean_difference": -0.373, "mean_absolute_difference_as_percent_of_the_mean_size": 8.4, "mean_absolute_difference_in_changes_between_members_as_percent_of_their_mean_size": 4.4}, "RPBE against rev-vdW-DF2": {"on_each_member's_sign": {"agree": 3, "disagree": 0}, "on_each_pair's_order": {"agree": 3, "disagree": 0}, "mean_difference": 3.25, "mean_absolute_difference_as_percent_of_the_mean_size": 72.8, "mean_absolute_difference_in_changes_between_members_as_percent_of_their_mean_size": 8.8}}}]}